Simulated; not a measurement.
{"formula": "ThTa2O7", "space_group": "C2/m", "property": "Seebeck coefficient against doping and temperature", "of": {"carriers": "holes"}, "method": {"name": "Boltzmann equation at a constant relaxation time, on HSE06's bands with spin–orbit coupling, as our own script fitted them to its levels and r²SCAN's", "program": "The DFT code and BoltzTraP2 26.3.1", "known_error": "In our only tests with gaps over 1 eV in r²SCAN, on three oxides and TiCoSb, whose gaps reach 2.2 eV, it fell short of all 14 measured coefficients, typically by a third. Our checks add no k-points between the lines that a note describes, so a value can occasionally be off by several times what they show, above all where many bands cross near an edge, as in a supercell."}, "notes": ["Each mass is that of one parabolic band with as many holes and the same conductivity or Seebeck coefficient.", "The values without an axis are for grains of all orientations side by side. In so low a symmetry the axes are the conductivity's principal ones, which are found anew at each doping and temperature.", "While one sign of carrier conducts, the coefficient depends on how the relaxation time changes with energy, and not on its length. The second set of values has scattering in proportion to the density of states, which in doped crystals missed measurements by more, nearly always falling short, and sometimes had the wrong sign.", "The highest power factor is sought among the dopings of 10¹⁷ to 10²¹ per cm³ that give the coefficient the carriers' own sign, and leave the Fermi level within 0.5 eV of the gap.", "Doping only moves the Fermi level in the static crystal's bands, which is crude at 10²¹ per cm³. Phonon drag and polarons are left out, and whether the crystal can be so doped or so heated isn't calculated.", "The remaining notes are on the crystal's structure and ground state.", "In a wide-gap oxide of Ti, V, Nb, Ta, Mo or W, the gap in r²SCAN is typically 0 to 15% below the measured edge of absorption, by our tests."], "structure": {"cell": {"a": 15.49, "b": 3.887, "c": 8.354, "beta": 96.01}, "sites": [["Th", "4i", 0.1877, 0, 0.1671], ["Ta", "4i", 0.3918, 0, 0.5198], ["Ta", "4i", 0.4289, 0, 0.1334], ["O", "4i", 0.0855, 0, 0.8891], ["O", "4i", 0.1069, 0, 0.4347], ["O", "4i", 0.3032, 0, 0.6651], ["O", "4i", 0.3051, 0, 0.0027], ["O", "4i", 0.3326, 0, 0.3073], ["O", "4i", 0.4435, 0, 0.8916], ["O", "4i", 0.4875, 0, 0.3587]], "relaxed_in": "r²SCAN", "starting_structure": "a calculated one from the Materials Project"}, "values": {"net_doping_per_cm3": [1e+18, 1e+19, 1e+20, 1e+21], "seebeck_coefficient_microvolt_per_K": {"300 K": [632, 434, 240, 73], "600 K": [708, 510, 312, 123], "900 K": [751, 552, 354, 161]}, "seebeck_coefficient_with_scattering_by_density_of_states_microvolt_per_K": {"300 K": [579, 381, 188, 24], "600 K": [656, 458, 261, 75], "900 K": [704, 506, 308, 115]}, "seebeck_coefficient_by_axis_microvolt_per_K": {"best conducting": {"300 K": [632, 434, 241, 79], "600 K": [712, 514, 317, 129], "900 K": [753, 555, 357, 162]}, "second": {"300 K": [630, 432, 237, 63], "600 K": [699, 501, 303, 111], "900 K": [741, 542, 344, 150]}, "third": {"300 K": [637, 439, 244, 82], "600 K": [721, 523, 326, 141], "900 K": [771, 573, 376, 185]}}, "conductivity_over_relaxation_time_1e18_per_ohm_m_s": {"300 K": [0.017, 0.17, 1.7, 13], "600 K": [0.012, 0.12, 1.2, 9.3], "900 K": [0.0085, 0.085, 0.83, 7.0]}, "conductivity_over_relaxation_time_by_axis_1e18_per_ohm_m_s": {"best conducting": {"300 K": [0.023, 0.23, 2.3, 17], "600 K": [0.017, 0.17, 1.6, 13], "900 K": [0.012, 0.12, 1.2, 10]}, "second": {"300 K": [0.022, 0.22, 2.2, 16], "600 K": [0.015, 0.15, 1.5, 11], "900 K": [0.01, 0.1, 0.99, 8.0]}, "third": {"300 K": [0.0059, 0.059, 0.58, 4.6], "600 K": [0.0044, 0.044, 0.43, 3.6], "900 K": [0.0034, 0.034, 0.33, 2.9]}}, "fermi_level_below_the_valence_band_top_eV": {"300 K": [-0.13, -0.07, 0.0, 0.1], "600 K": [-0.32, -0.2, -0.08, 0.07], "900 K": [-0.53, -0.35, -0.17, 0.02]}, "conductivity_mass_in_electron_masses": {"300 K": [1.6, 1.6, 1.7, 2.2], "600 K": [2.3, 2.3, 2.4, 3.0], "900 K": [3.3, 3.3, 3.4, 4.0]}, "seebeck_mass_in_electron_masses": {"300 K": [2.9, 2.9, 2.9, 2.5], "600 K": [2.6, 2.6, 2.6, 2.3], "900 K": [2.4, 2.4, 2.4, 2.3]}, "highest_power_factor_over_relaxation_time_1e10_W_per_m_K2_s": {"300 K": 11, "600 K": 17, "900 K": 19}, "doping_at_that_power_factor_per_cm3": {"300 K": 3e+20, "600 K": 5e+20, "900 K": 7e+20}, "seebeck_coefficient_at_that_power_factor_microvolt_per_K": {"300 K": 164, "600 K": 184, "900 K": 192}, "gap_of_these_bands_eV": 4.26}, "ground_state": {"method": "r²SCAN", "program": "dft", "energy_above_hull_meV_per_atom": 0, "magnetic_order": "none"}, "notes_on_the_results": {"notes": ["The bands are r²SCAN's, corrected by a fit to HSE06's own levels at 39 k-points. Near the edges the fit misses a point that is left out of it by about 3 meV, on average.", "The bands have a gap of 4.26 eV, against a gap of 3.21 eV in r²SCAN with spin–orbit coupling. HSE06 places f bands only roughly, so these results would be unreliable if the narrow f bands of Th lay near a band edge, which this calculation doesn't tell.", "Within 0.3 eV of their top, the valence bands have maxima at the zone-boundary point k = (1, 0, 0) (one valley), at the zone-boundary point k = (0, 0, 0.5) (one valley) and at Γ (one valley, 0.24 eV lower). Here k is in the reciprocal axes of the conventional cell. Valleys with a barrier of under 15 meV between them count as one. Where two bands cross, the interpolation can make the crossing look like a valley.", "The sums count the calculated bands' states within 1.2 eV of the band edges, with BoltzTraP2's limit on the Fermi function's argument (fd._FD_XMAX) set to 60. For the second set, our script finds the mean squared velocity at each energy in bins of 0.005 meV, on up to eight randomly shifted k-meshes.", "BoltzTraP2 interpolated the bands from 712 k-points that symmetry leaves distinct, and misses further points near the edges by about 1 meV. The crystal's lattice planes lie up to 8.3 Å apart, so each k-point near a band edge was put on a line of 16 across the zone, at right angles to those planes. As a check, the sums were repeated with lines of half as many, and with a Fourier series that is smoother from one line to the next, each time with other random shifts. That changes the given tables of Seebeck coefficients and conductivities by 1% or less, with a coefficient's size taken as at least 86 μV/K and at most 500."]}, "run_times": {"this_property": ["r²SCAN+SOC single point with band energies, 7 runs (20 atoms, 48 k-points): from 10 s (bands at 9 k-points) to 50 s (bands at 78 k-points) on 16 vCPUs (AMD EPYC), summing to 3.5 min.", "Gaussian-process model of a hybrid's correction to the bands, 3 runs: 2 s each on 4 vCPUs (AMD EPYC), summing to 6 s.", "HSE06+SOC single point with band energies, 4 runs (20 atoms, 25 k-points, light settings): from 72 s to 98 s (both of those: bands at 9 k-points) on 32 vCPUs (AMD EPYC), summing to 5.7 min.", "r²SCAN+SOC single point with band energies, 6 runs (20 atoms, 48 k-points): from 36 s (bands at 79 k-points) to 1.8 min (bands at 78 k-points) on 16 vCPUs (Intel Xeon), summing to 7.0 min.", "BoltzTraP2, band interpolation and Boltzmann transport, 3 runs (20 atoms, 14 bands): from 23 s to 35 s (both of those: 712 irreducible k-points) on 4 vCPUs (AMD EPYC), summing to 89 s.", "BoltzTraP2, band interpolation and search for valleys (20 atoms, 14 bands, 248 irreducible k-points): 5 s on 4 vCPUs (AMD EPYC).", "Together these used 5.9 vCPU-hours."]}}